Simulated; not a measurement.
{"formula": "Ca3AgO4", "space_group": "Cmmm", "property": "effective masses", "method": {"name": "r²SCAN without spin–orbit coupling or phonons, as the bare bands' conductivity masses, averaged over each edge's carriers at 300 K", "program": "The DFT code and BoltzTraP2 26.3.1"}, "notes": ["A carrier's mass is the harmonic mean over directions.", "The distance to the next band is the least at one k-point, among the states within 0.1 eV of the edge.", "The masses are averaged over magnetic domains.", "The moments are held in their order, which a real crystal may have lost at 300 K. Another order, even of nearly the same energy, can halve or double a heavy mass.", "The remaining notes are on the crystal's structure and ground state.", "r²SCAN can choose the wrong magnetic order, or give one to a crystal that really has none."], "caution": "Some of these results are doubtful; see the notes after them.", "values": {"electron_mass_mₑ": 3.4, "electron_masses_by_direction_mₑ": {"along b": 2.5, "along a": 3.5, "along c": 5.0}, "electron_density_of_states_mass_mₑ": 3.4, "effective_density_of_conduction_states_at_300_K_per_cm3": 1.6e+20, "distance_to_the_next_conduction_band_of_its_spin_eV": 3.43, "hole_mass_mₑ": 2.9, "hole_masses_by_direction_mₑ": {"along a": 1.6, "along c": 2.7, "along b": 35}, "hole_density_of_states_mass_mₑ": 9.1, "effective_density_of_valence_states_at_300_K_per_cm3": 6.9e+20, "distance_to_the_next_valence_band_of_its_spin_eV": 0.15}, "structure": {"cell": {"a": 6.83, "b": 9.195, "c": 3.449}, "sites": [["Ag", "2a", 0, 0, 0], ["Ca", "2b", 0.5, 0, 0], ["Ca", "4f", 0.25, 0.25, 0.5], ["O", "4h", 0.2713, 0, 0.5], ["O", "4i", 0, 0.2413, 0]], "relaxed_in": "r²SCAN", "starting_structure": "a calculated one from the Alexandria database"}, "ground_state": {"method": "r²SCAN", "program": "dft", "energy_above_hull_meV_per_atom": 68, "magnetic_order": "antiferromagnetic"}, "notes_on_the_results": {"notes": ["The gap of these bands, 0.41 eV, is well under HSE06's, 1.33, so their edges may be other states than the real ones, or have other shapes.", "The magnetic cell is twice as large as the crystal's primitive cell. That folds the bands, so the next band can be the same one, brought from another wavevector.", "The remaining notes are on the crystal's structure and ground state.", "Another structure of this formula, one from OQMD in space group Pm-3m, lies 61 meV per atom below the crystal.", "Without a U, the gap in r²SCAN of a compound with moments on an open d shell can be several times too narrow."], "on_the_method": {"known_error": "We have no test on magnets or on bands as narrow as its electrons', whose masses depend strongly on the functional, and whose real carriers often hop as small polarons."}}, "run_times": {"this_property": ["r²SCAN single point with band energies, 7 runs (16 atoms, 432 k-points, spin-polarised): from 17 s (bands at 1 k-point) to 43 s (bands at 320 k-points) on 16 vCPUs (AMD EPYC), summing to 3.7 min.", "BoltzTraP2, band interpolation and Boltzmann transport (16 atoms, 8 bands, 623 irreducible k-points): 29 s on 4 vCPUs (AMD EPYC).", "Together these used 61 vCPU-minutes."]}}